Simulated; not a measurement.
{"formula": "MgTe", "space_group": "I4/m", "property": "effective masses", "method": {"name": "r²SCAN+rVV10 without spin–orbit coupling or phonons, as the bare bands' conductivity masses, averaged over each edge's carriers at 300 K", "program": "The DFT code and BoltzTraP2 26.3.1", "known_error": "In our tests against HSE06 with spin–orbit coupling, r²SCAN's mean masses were 8% off for the electrons of 12 semiconductors and 13% off for the holes of nine, which were mostly too light."}, "notes": ["A carrier's mass is the harmonic mean over directions.", "The distance to the next band is the least at one k-point, among the states within 0.1 eV of the edge.", "Spin–orbit coupling on its heavy atoms can change the masses markedly.", "The remaining notes are on the crystal's structure and ground state.", "The gap in r²SCAN+rVV10 is typically 20 to 30% too narrow, by our tests.", "With spin–orbit coupling a gap in r²SCAN+rVV10 is usually too narrow, so it needn't be nearer the real one than the gap without."], "caution": "The crystal's structure or ground state is in some doubt; see the notes after the results.", "values": {"electron_mass_mₑ": 0.26, "electron_density_of_states_mass_mₑ": 0.25, "effective_density_of_conduction_states_at_300_K_per_cm3": 3.2e+18, "conduction_bottom_at": "Γ", "distance_to_the_next_conduction_band_eV": 0.8, "hole_mass_mₑ": 0.87, "hole_masses_by_direction_mₑ": {"in the ab plane": 3.1, "along c": 0.36}, "hole_density_of_states_mass_mₑ": 1.4, "effective_density_of_valence_states_at_300_K_per_cm3": 4.3e+19, "valence_top_at": "Γ", "distance_to_the_next_valence_band_eV": 0.1}, "structure": {"cell": {"a": 11.714, "c": 4.55}, "sites": [["Mg", "8h", 0.1337, 0.2948, 0], ["Te", "8h", 0.1007, 0.7234, 0]], "relaxed_in": "r²SCAN+rVV10", "starting_structure": "a calculated one from the Alexandria database"}, "ground_state": {"method": "r²SCAN+rVV10", "program": "dft", "energy_above_hull_meV_per_atom": 111, "magnetic_order": "none"}, "notes_on_the_results": {"notes": ["The remaining notes are on the crystal's structure and ground state.", "The crystal lies 111 meV per atom above another structure of this formula, a measured one (COD 1538744) in space group P6_3mc."]}, "run_times": {"this_property": ["r²SCAN+rVV10 single point with band energies (8 atoms, 45 k-points, bands at 28 k-points): 9 s on 4 vCPUs (AMD EPYC).", "r²SCAN+rVV10 single point with band energies, 5 runs (8 atoms, 45 k-points): from 7 s (bands at 69 k-points) to 14 s (bands at 320 k-points) on 16 vCPUs, summing to 53 s.", "BoltzTraP2, band interpolation and Boltzmann transport (8 atoms, 7 bands, 470 irreducible k-points): 12 s on 4 vCPUs (AMD EPYC).", "Together these used 16 vCPU-minutes."]}}